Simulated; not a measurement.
{"formula": "NaCN2H", "space_group": "Pbcm", "property": "band gap under pressure", "method": {"name": "r²SCAN, from cells of slightly less and more volume with the shape and atoms relaxed, at 0 K", "program": "dft", "known_error": "In our tests of r²SCAN on nine mostly stiff crystals without moments, the gap's dE/d ln V was on average 1.0 eV from the measured one and its dE/dP 7 meV per GPa, though a soft crystal's error per GPa can be many times that."}, "notes": ["The remaining notes are on the crystal's structure and ground state.", "The gap in r²SCAN is typically 20 to 30% too narrow, by our tests."], "structure": {"cell": {"a": 3.461, "b": 10.395, "c": 6.424}, "sites": [["Na", "4c", 0.2326, 0.25, 0], ["C", "4d", 0.1964, 0.5494, 0.25], ["N", "4d", 0.119, 0.4299, 0.25], ["N", "4d", 0.2946, 0.6593, 0.25], ["H", "4d", 0.1712, 0.9133, 0.25]], "relaxed_in": "r²SCAN", "starting_structure": "a measured one from the Crystallography Open Database"}, "values": {"gap_slope_with_pressure_meV_per_GPa": 109, "gap_slope_with_log_volume_eV": -3.12, "least_direct_gap_slope_with_log_volume_eV": -3.12, "hydrostatic_bulk_modulus_GPa": 28.6}, "ground_state": {"method": "r²SCAN", "program": "dft", "energy_above_hull_meV_per_atom": 41, "band_gap_eV": 4.68, "magnetic_order": "none"}, "notes_on_the_results": {"notes": ["With 2% less and more volume (steps of 0.02 in ln V), and the shape and atoms relaxed, the pressure changes by +0.60 and −0.54 GPa, which is a bulk modulus of 28.6 GPa. Each 1% of volume changes a by 0.50%, b by 0.07% and c by 0.43%.", "The r²SCAN gap changes by +63 meV when squeezed and by −62 meV when stretched, so dE/d ln V is −3.12 eV and dE/dP is 109.0 meV per GPa.", "The gap stays direct, so the least direct gap has nearly the same slope."]}, "run_times": {"this_property": ["r²SCAN relaxation in a fixed cell, 6 runs (20 atoms, 162 k-points): from 9 s (2 steps) to 16 s (5 steps) on 16 vCPUs (AMD EPYC), summing to 78 s.", "r²SCAN single point with band energies, 3 runs (20 atoms, 48 k-points, bands at 36 k-points): 13 s each on 4 vCPUs (AMD EPYC), summing to 39 s.", "Together these used 23 vCPU-minutes."]}}